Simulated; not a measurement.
{"formula": "Sr2BiCuO6", "space_group": "C2/m", "property": "orbital make-up of the electronic states", "method": {"name": "r²SCAN, with Löwdin's projections of the states", "program": "our DFT code", "known_error": "In our tests on 61 crystals, our DFT code and VASP agreed within 0.05 eV on a centre and 1 point on a share nine times in ten, but another choice of orbitals often changes a share by 10 to 60% of itself, and typically moves a centre by 0.1 eV, or by 0.3 for an early metal's d and 0.7 for a metal's p."}, "notes": ["Our DFT code projects the states on free atoms' orbitals, made orthogonal by Löwdin's method, and our own script averages over energy, so counts and shares are approximate.", "A shell's centre is the mean energy of the middle 80% of its filled states, over all its element's atoms, and its marks are the means around their 10% and 90% points. Its count includes its share of the bonds, so a formally empty shell has one too.", "What a shell has below the lowest energy that is counted, as in the 2s bands of N, O and F, is left out, so its count can be short.", "Energies are from the valence-band top, and states are counted down to −12 eV, or −17 for Bi 6s. A shell may have gaps between its marks, so its centre is a mean and needn't be a level. Weight in a distant band can pull a mark far out, and the centre too.", "The shares of the highest filled and the lowest empty state are means over any states that are degenerate with them. Those within 0.3 eV can differ, since a flatter band nearby can outweigh that state.", "The rest of the states lies in shells that aren't named, such as most elements' outer s, or in no orbital, as between the atoms. Most metals' empty p shells aren't projected on, so their neighbours' counts and shares take in part of that weight.", "The empty d shell of Sr is projected on for the shares, and not for the counts.", "The d shell of Sr is wide enough to take in part of the neighbours' states, so its weight in the filled states can be too high.", "These states are calculated without spin–orbit coupling, which would split Bi 6p.", "The remaining notes are on the crystal's structure and ground state.", "In our tests on oxides and fluorides of Cu or Ag that is beyond divalent, the gap in r²SCAN was typically 45 to 65% narrower than HSE06's, which may itself be too wide."], "structure": {"cell": {"a": 11.239, "b": 5.442, "c": 5.128, "beta": 115.25}, "sites": [["Sr", "4i", 0.2577, 0, 0.7921], ["Bi", "2a", 0, 0, 0], ["Cu", "2d", 0, 0.5, 0.5], ["O", "4i", 0.1963, 0, 0.2717], ["O", "8j", 0.0665, 0.2679, 0.7847]], "relaxed_in": "r²SCAN", "starting_structure": "a calculated one from the Alexandria database"}, "values": {"filled_shells": {"Bi 6s": {"electrons_per_atom": 1.0, "centre_eV": -8.99, "lower_mark_eV": -9.7, "upper_mark_eV": -6.8}, "Bi 6p": {"electrons_per_atom": 1.1, "centre_eV": -4.09, "lower_mark_eV": -5.6, "upper_mark_eV": -2.0}, "Cu 3d": {"electrons_per_atom": 9.0, "centre_eV": -3.07, "lower_mark_eV": -4.9, "upper_mark_eV": -1.0}, "O 2p": {"electrons_per_atom": 5.1, "centre_eV": -2.1, "lower_mark_eV": -4.8, "upper_mark_eV": -0.7}}, "shares_within_0.3_eV_of_the_valence_band_top_percent": {"O 2p": 95, "Sr 4d": 2, "Cu 3d": 1, "the rest": 1}, "shares_within_0.3_eV_of_the_conduction_band_bottom_percent": {"O 2p": 57, "Cu 3d": 30, "Bi 6s": 3, "Sr 4d": 2, "Bi 6p": 1, "the rest": 7}, "shares_of_the_highest_filled_state_percent": {"O 2p": 97, "Cu 3d": 2, "Sr 4d": 1, "the rest": 1}, "shares_of_the_lowest_empty_state_percent": {"O 2p": 62, "Cu 3d": 25, "Bi 6s": 5, "Sr 4d": 2, "the rest": 6}}, "ground_state": {"method": "r²SCAN", "program": "our DFT code", "energy_above_hull_meV_per_atom": 60, "magnetic_order": "none"}, "run_times": {"this_property": ["Our DFT code, r²SCAN single point with density of states, 2 runs (10 atoms, 252 k-points, 12×12×12 k-mesh for the density of states): 25 s each on 16 vCPUs (AMD EPYC).", "Of these, the runs added for the analysis of the shells (methods run: r²SCAN) used 6.7 vCPU-minutes.", "Of these, the runs added for the analysis of the band edges (methods run: r²SCAN) used 6.7 vCPU-minutes.", "A calculation may also rest on runs that weren't added for it."]}}